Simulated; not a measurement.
{"fragment": "MoCl5", "formula": "MoCl5", "covered_by": "H*, 9 in the cell, or 7.3 a nm²", "face": "tetragonal MoSi₂(112)", "about": "Part of a network of reactions for the thermal atomic layer deposition of MoSi2 on itself. The slab was cut from the crystal at rev-vdW-DF2's lattice (a = 3.215, c = 7.867 Å), and is 8.3 Å thick, with its lowest 57% of atoms held and Si outermost. In rev-vdW-DF2 it had the lowest surface energy of 19 endings of 9 low-index faces that aren't polar, each in its smallest cell, at chemical potentials midway between those of the film's equilibria with its two neighbouring solids. In rev-vdW-DF2's tests of this slab with Cl, CO and an adatom, a finer k-mesh than the energies' moved an energy of adsorption by up to 0.02 eV (1.8%), a wider cell (where the site was the same) by 0.03 eV (2.3%), and more held layers by 0.09 eV (7.4%), where the percentages are of those energies' mean size. Its outer atoms shift off their symmetric places, in patterns that lie within 0.02 eV a cell of one another. The film is taken to be this form of the crystal, though it may grow in another, or be amorphous.", "method": "Plane-wave PAW DFT in our DFT code. rev-vdW-DF2 made the structures and vibrations, from starts that learned potentials proposed, and r²SCAN+rVV10, optB88-vdW and RPBE are single points on those structures. optB88-vdW is close kin to rev-vdW-DF2, so their agreement shows little. RPBE has no dispersion, so it binds large fragments too weakly, to the slab and to each other. A star marks what is adsorbed. Energies are electronic, with no zero-point energy unless they say so. PET-MAD ran with D3 dispersion. The slab is Mo24Si60, with its lowest 48 atoms held, in a cell of 1.24 nm² by 27.5 Å, with a dipole correction. Its k-mesh is 2×2 shifted for structures and 3×3 for energies, which are extrapolated from a Gaussian smearing of 0.2 eV. Each energy had a search for lower electronic states. rev-vdW-DF2's also tested for a magnet, and the other methods have spin only where it found one. In a bond or a structure the slab's atoms are marked (s) and the layer's (l), and z is from the slab's highest atom under the layer alone. Atoms count as bonded within 1.22 times the sum of their covalent radii plus 0.1 Å, and hollows of different stacking aren't told apart. Wavenumbers are with the slab held still, so by the reduced mass the stretch of a bond to one of its atoms is too low, by up to about half where that atom is much the lighter. The layer is held still too, so the stretch of a heavy atom's bond to one of its light atoms can be several times too low. The layer's copies are spectators, and whatever the equation names is added to them. Every structure has that same count, which stay whole on the slab but are arranged anew, and its energy is taken against the layer alone, as its own search arranged it, which needn't be the lowest way. What is added can squeeze the spectators into the rest of a small cell, which can cost more than on a wide face at this coverage. Only a metal atom that is added, bare or in a complex, may bond to spectators, and not if one of its ligands is their like. Any other bond to one counts as another species, and so as another step. Whether such a layer would form, or last at a process's temperature, isn't tested here.", "the_layer_alone_in_rev-vdW-DF2": {"copies_by_their_bonds": {"H to 1 Si": 6, "H to 1 Mo and 1 Si": 3}}, "known_errors": ["Against 9 binding energies of H, O and small molecules on Ru, Rh and Ir, derived from measurements, the mean absolute error was 0.33 eV (29% of the mean size) in rev-vdW-DF2, 0.49 (43%) in r²SCAN+rVV10, 0.33 (29%) in optB88-vdW and 0.29 (25%) in RPBE. In rev-vdW-DF2, all of them were too strong. RPBE's error is mostly that of NH₃ and two alkanes, which it binds too weakly or not at all. In rev-vdW-DF2, 7 differences between them of over 0.2 eV (0.61 on average) were 25% off, and 100% had the right sign. So rev-vdW-DF2 missed our pass mark (0.2 eV and 25%, with differences under 50% off and 85% right in sign). Trends between faces are barely tested. No measured case had a halogen, a precursor or a large ligand, or was on Mo or a compound.", "In all 26 whole reactions that were checked against tabulated enthalpies (of metal halides, carbonyls and RuO₄), all four methods put the way from the gaseous precursor to the film too far uphill, by a mean 1.6 to 1.9 eV a molecule (47% to 57% of the mean size). Their spread doesn't show this error, and how it's shared among the steps is unknown.", "That check is of clean faces. Among spectators only two values were checked, water's binding among O on Ru and CO's barrier to burning among O on Rh (with 0.44 of a layer, against the measured 0.5), and the mean absolute error was 0.18 eV (20% of the mean size) in rev-vdW-DF2, 0.33 (37%) in r²SCAN+rVV10, 0.18 (21%) in optB88-vdW and 0.27 (30%) in RPBE. These are too few for a pass.", "A lower arrangement may exist. A fragment that is no step's reactant has seldom had such a start.", "Of 161 random states and tops on covered faces, a search twice as long from another seed found one lower by over 0.1 eV for 29 (18%), by 1.12 eV at most, and only a higher one for 25. It found one for 1 of the 2 that had none.", "In 14 random cases with no spin in the narrower cells, VASP's r²SCAN+rVV10 gave the saddles' heights over their two ends within 0.008 eV of this program's on average (1.0% of their mean size), and 0.04 eV at worst."], "search": "The learned potential PET-MAD relaxed 56 starts, and then 32 changes to the lowest. The starts brought the free molecule down onto the layer or into a hole in it, or took its poses from the clean face, so a lower form may lie behind a barrier. Some were set aside, as it broke up (10 starts). Another learned potential relaxed the lowest again. DFT relaxed 6 of the proposed structures.", "reaction": "MoCl5(g) → MoCl5*", "its_energy_eV": {"covered": {"rev-vdW-DF2": -2.4, "r²SCAN+rVV10": -2.97, "optB88-vdW": -2.36, "RPBE": -0.75, "range": "2.22 eV, 105% of their mean size (0.61 eV without RPBE)", "signs": "agree"}, "clean": {"rev-vdW-DF2": -3.49, "r²SCAN+rVV10": -3.75, "optB88-vdW": -3.44, "RPBE": -1.91}}, "rise_from_the_clean_face_eV": {"rev-vdW-DF2": 1.09, "r²SCAN+rVV10": 0.78, "optB88-vdW": 1.08, "RPBE": 1.16, "range": "0.38 eV, 37% of their mean size (0.31 eV without RPBE)", "signs": "agree"}, "in_rev-vdW-DF2": {"bonded": "Mo to 1 Mo and 1 Si; Cl to 1 Si (×3)", "bonded_on_the_clean_face": "Mo to 2 Mo and 2 Si; Cl to 1 Si (×4)", "bonds_to_the_slab_Å": {"Mo1–Si(s)": [2.96], "Mo1–Mo(s)": [3.31], "Cl2–Si(s)": [2.24], "Cl3–Si(s)": [2.4], "Cl4–Si(s)": [2.21]}, "own_bonds_Å": {"Mo1–Cl2": 2.46, "Mo1–Cl3": 2.47, "Mo1–Cl4": 2.48, "Mo1–Cl5": 2.33, "Mo1–Cl6": 2.31}, "bader_charge_e": -1.41, "bader_charges_e": {"Mo1": 1.47, "Cl2": -0.63, "Cl3": -0.61, "Cl4": -0.64, "Cl5": -0.54, "Cl6": -0.46}, "work_function_eV": {"the_layer_alone": 4.85, "with_it": 5.63}, "moment_of_the_cell_μB": 2.54, "to_the_nearest_spectators_Å": ["Cl4–H(l) 2.56", "Cl5–H(l) 2.79", "Cl3–H(l) 2.84"], "structure_Å": "Mo1 0.00 0.00 2.04; Cl2 -1.57 -1.90 2.13; Cl3 1.94 -1.51 1.83; Cl4 1.72 1.78 2.04; Cl5 -1.71 1.59 2.16; Cl6 0.29 -0.19 4.32; Mo(s) 0.14 0.08 -1.27; Si(s) -1.17 -1.73 -0.06; Si(s) 2.51 -0.90 -0.43; Si(s) 2.03 1.48 -0.13; H(l) 3.35 2.90 0.41; H(l) -3.39 2.96 0.40; H(l) 3.22 -3.60 0.39"}, "notes": ["MoCl5* is bound differently on the clean face (Mo to 2 Mo and 2 Si; Cl to 1 Si (×4)), so the two faces' values are of unlike states."], "doubts": ["Some of these results are doubtful; see the notes after them."], "notes_on_the_results": {"doubts": ["On PET-MAD 10 of 56 starts of MoCl5* broke up, so it may split where it reaches the slab, as most of those starts put it in a ready hole in the layer. Its state is only the lowest that stayed whole.", "In rev-vdW-DF2 2 of 5 starts of MoCl5* on the clean face didn't stay as they were. The lowest of those became MoCl* + 4 Cl*, 2.13 eV below the given state, which may be short-lived."]}, "run_times": ["a search for a fragment's layers with the learned potential PET-MAD (113 atoms): 2,880 s on 16 vCPUs (AMD EPYC).", "anneals by molecular dynamics, and relaxations with a learned potential, and not DFT (93 atoms): 134 s on one shared H100.", "relaxations with a learned potential, and not DFT, 2 runs (93 to 99 atoms): 2 s each on one shared H100.", "rev-vdW-DF2 relaxation of a slab in our DFT code, 11 runs (93 to 99 atoms): 46 to 1,611 s each on 16 vCPUs (AMD EPYC, Intel Xeon).", "rev-vdW-DF2 single point on a slab in our DFT code, with a search for lower electronic states, 5 runs (93 to 99 atoms): 30 to 402 s each on 16 vCPUs (AMD EPYC, Intel Xeon).", "a search for a fragment's poses with the learned potential PET-MAD (90 atoms): 1,091 s on 16 vCPUs (AMD EPYC).", "a search for a fragment's poses among spectators with the learned potential PET-MAD (99 atoms): 912 s on 16 vCPUs (AMD EPYC).", "r²SCAN+rVV10 single point on a slab in our DFT code, with a search for lower electronic states, 3 runs (93 to 99 atoms): 132 to 926 s each on 16 vCPUs (AMD EPYC).", "optB88-vdW single point on a slab in our DFT code, with a search for lower electronic states, 3 runs (93 to 99 atoms): 60 to 522 s each on 16 vCPUs (AMD EPYC, Intel Xeon).", "RPBE single point on a slab in our DFT code, with a search for lower electronic states, 3 runs (93 to 99 atoms): 64 to 360 s each on 16 vCPUs (AMD EPYC, Intel Xeon).", "rev-vdW-DF2 force constants of an adsorbate by finite differences in our DFT code (99 atoms): 2,179 s on 16 vCPUs (Intel Xeon).", "rev-vdW-DF2 relaxation with a molecule's height held in our DFT code, with the learned potential PET-MAD choosing the steps, 2 runs (99 atoms): 276 to 296 s each on 16 vCPUs (AMD EPYC)."]}